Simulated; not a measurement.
{"formula": "RuSe2", "space_group": "Pa-3", "property": "relaxed structure and ground state", "method": {"name": "r²SCAN0", "program": "dft", "in_general": "The crystal is relaxed with density functional theory in a plane-wave PAW code, using r²SCAN0, a hybrid of r²SCAN with a quarter of exact exchange, with spin. DFT starts from a learned potential's guess (PET-MAD or PET-OMat) where that lies near the starting structure, and from the starting structure too where the guess goes far. A few collinear magnetic orders are tried wherever a moment survives, and the relaxation keeps the starting symmetry unless such an order lowers it. All this is at 0 K, for perfectly ordered crystals, without zero-point energy, spin–orbit coupling, a Hubbard U or long-range dispersion forces. Here r²SCAN relaxes each crystal first and searches its magnetic orders. r²SCAN0 then relaxes it again on a coarser k-mesh, and its energy is corrected to the usual mesh by the change that r²SCAN shows between the two. In HSE06, where we tested it, that leaves an error of about 2 meV per atom in an insulator, and up to 20 in a metal. Where both functionals give a crystal no moments and a gap of over 0.15 eV, and r²SCAN shows that the coarser mesh displaces its structure, that is corrected in the same way."}, "values": {"volume_Å3_per_atom": 17.37, "density_g_per_cm3": 8.25, "formation_energy_eV_per_atom": -0.755, "band_gap_eV": 2.42, "least_direct_gap_eV": 2.57, "magnetic_order": "none"}, "structure": {"cell": {"a": 5.929}, "sites": [["Ru", "4a", 0, 0, 0], ["Se", "8c", 0.3831, 0.3831, 0.3831]], "relaxed_in": "r²SCAN0", "starting_structure": "a measured one from the Crystallography Open Database", "before_relaxation": {"space_group": "Pa-3", "cell": {"a": 5.934}, "sites": [["Ru", "4a", 0, 0, 0], ["Se", "8c", 0.3807, 0.3807, 0.3807]]}}, "measured": ["Measured at an unlisted temperature: a = 5.934 Å (Lutz et al., Acta Crystallographica C, 1990; COD 9014395). The relaxed volume is 0.2% smaller. In the measured cell, the relaxed fractional coordinates put every atom within 0.03 Å of its measured place."], "notes_on_the_results": {"notes": ["Relaxed RuSe₂: space group Pa-3, 12 atoms in the primitive cell, 17.37 Å³ per atom, 8.25 g/cm³", "Neighbours: Ru has 6 Se at 2.47 Å [RuSe₆ octahedron, angles 85 to 95°]. Se has 1 Se at 2.40 Å and 3 Ru at 2.47 Å.", "Formation energy: −0.755 eV per atom, from hcp Ru (space group P6_3/mmc) and trigonal Se (space group P3_121).", "Magnetism: no moments. No lower state with moments came from a search in r²SCAN, or from a start with high spins in r²SCAN0.", "r²SCAN had relaxed the crystal to 17.74 Å³ per atom.", "Band gap (r²SCAN0): 2.42 eV, indirect, from a point near k = (0.4, 0.4, 0) to Γ. The least direct gap is 2.57 eV, at Γ. On this structure r²SCAN's gap is 0.78 eV, from a point near k = (0.41, 0, 0) to Γ, and its least direct gap is 1.14 eV. Here k is in the reciprocal axes of the conventional cell."]}, "run_times": {"this_calculation": ["r²SCAN single point, 5 runs (12 atoms): from 5 s (54 k-points) to 10 s (256 k-points) on 4 vCPUs, summing to 40 s.", "r²SCAN relaxation (12 atoms, 5×5×5 k-mesh, 5 steps): 10 s on 4 vCPUs (Intel Xeon).", "r²SCAN0 single point, 3 runs (12 atoms): from 25 s (54 k-points) to 36 s (54 k-points, spin-polarised) on 16 vCPUs (AMD EPYC), summing to 86 s.", "r²SCAN0 single point, 2 runs (12 atoms, 54 k-points): 39 s and 78 s (spin-polarised) on 16 vCPUs (Intel Xeon).", "PBEsol+U single point (12 atoms, 3×3×3 k-mesh, spin-polarised): 4 s on 4 vCPUs (Intel Xeon).", "r²SCAN0 relaxation (12 atoms, 54 k-points, 5 steps): 43 s on 16 vCPUs (AMD EPYC).", "r²SCAN single point with band energies, 2 runs (12 atoms, 108 k-points): 8 s (bands at 15 k-points) and 14 s (bands at 65 k-points) on 4 vCPUs (Intel Xeon).", "r²SCAN0 single point with band energies (12 atoms, 5×5×5 k-mesh, bands at 1 k-point): 53 s on 16 vCPUs (AMD EPYC).", "Together these used 85 vCPU-minutes."]}}